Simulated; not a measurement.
{"formula": "HoAsSe", "space_group": "Pnma", "property": "phonon spectrum", "method": {"name": "harmonic phonons by finite displacements in r²SCAN", "program": "Our DFT code for the forces and phonopy 4.13 for the interpolation, with our own scripts for the force constants and sums", "known_error": "In our tests on crystals that r²SCAN makes metals without moments, the entropy at 298 K was typically 2% from the measured one and at worst 13% too low (13 crystals), the highest optical frequency at Γ, without any longitudinal shift, typically 4% and at worst 14% (14), and the zone's boundary wasn't tested."}, "notes": ["The force constants are from frozen waves at 8 distinct wavevectors, on a superlattice that is at least 7 Å across. The softest waves were calculated again with more k-points.", "The electrons are smeared by 0.15 eV, which weakens any anomaly that comes from the Fermi surface.", "On a superlattice under 10 Å across the displacements may be off by 5% or more, since it has few of the long waves on which they rest.", "The sums over the modes are given whether or not the crystal survives to each temperature, and leave out anharmonicity, thermal expansion and the electrons' part.", "The sums also lack the part of the 4f electrons that are held in the core.", "The k-points can move a metal's low modes far: in our tests a denser mesh raised one by half in one metal, and made a large imaginary one real in another.", "An instability that the Fermi surface causes between the calculated wavevectors could be missed, as could a weak one to a uniform strain.", "The Debye temperature is that of a Debye spectrum with the same mean frequency, and can lie far from the usual one, which rests on the sound waves.", "The dispersion's lines are in the reciprocal axes of the conventional cell, and run from Γ up to the wave that doubles the primitive cell. A point with * is interpolated, which is least sure for the lowest branches, and can make a real mode imaginary. On a superlattice under 10 Å across, a low mode with * can be off by half or more, as one was in our test of HfVGe.", "Wavevectors q are in the reciprocal axes of the conventional cell.", "Our tests of these vibrations against measurement had no crystal with a partly filled 4f shell in the core.", "The remaining notes are on the crystal's structure and ground state.", "Ho is calculated as trivalent, with its 4f electrons held in the core, so their moment and levels are left out. Its PAW file is pslibrary's, regenerated with an added f projector that was set by agreement with VASP."], "caution": "Some of these results are doubtful; see the notes after them.", "structure": {"cell": {"a": 17.392, "b": 3.876, "c": 3.91}, "sites": [["Ho", "4c", 0.1397, 0.25, 0.2356], ["As", "4c", 0.0017, 0.25, 0.7141], ["Se", "4c", 0.3125, 0.25, 0.2377]], "relaxed_in": "r²SCAN", "starting_structure": "a calculated one from the Materials Project"}, "values": {"has_imaginary_modes": false, "highest_frequency_cm-1": 229, "optical_frequencies_at_gamma_cm-1": [39, 39, 46, 46, 65, 68, 73, 77, 81, 81, 83, 87, 92, 96, 121, 130, 131, 149, 158, 158, 158, 160, 160, 160, 163, 171, 172, 179, 180, 180, 181, 190, 191], "frequencies_at_zone_boundary_cm-1": {"q = (1/2, 0, 0)": [22, 22, 22, 22, 40, 40, 58, 58, 60, 60, 80, 80, 85, 85, 106, 106, 111, 111, 132, 132, 158, 158, 160, 160, 161, 161, 165, 165, 172, 172, 180, 180, 180, 180, 196, 196], "q = (1/2, 0, 1/2)": [79, 79, 87, 87, 93, 93, 94, 94, 113, 113, 118, 118, 132, 132, 133, 133, 145, 145, 147, 147, 157, 157, 157, 157, 158, 158, 170, 170, 194, 194, 195, 195, 200, 200, 229, 229], "q = (0, 0, 1/2)": [79, 79, 87, 87, 93, 93, 94, 94, 113, 113, 118, 118, 129, 129, 136, 136, 144, 144, 147, 147, 157, 157, 157, 157, 158, 158, 170, 170, 193, 193, 195, 195, 200, 200, 229, 229], "q = (0, 1/2, 0)": [81, 81, 82, 82, 93, 93, 94, 94, 124, 124, 128, 128, 137, 137, 139, 139, 149, 149, 150, 150, 157, 157, 158, 158, 163, 163, 164, 164, 194, 194, 195, 195, 201, 201, 201, 201], "q = (1/2, 1/2, 0)": [82, 82, 82, 82, 94, 94, 94, 94, 126, 126, 126, 126, 138, 138, 138, 138, 149, 149, 149, 149, 158, 158, 158, 158, 164, 164, 164, 164, 194, 194, 194, 194, 201, 201, 201, 201], "q = (0, 1/2, 1/2)": [86, 86, 86, 86, 93, 93, 99, 99, 101, 101, 106, 106, 111, 111, 112, 112, 136, 136, 138, 138, 148, 148, 150, 150, 168, 168, 168, 168, 170, 170, 171, 171, 194, 194, 194, 194], "q = (1/2, 1/2, 1/2)": [86, 86, 86, 86, 95, 95, 95, 95, 104, 104, 104, 104, 112, 112, 112, 112, 137, 137, 137, 137, 149, 149, 149, 149, 168, 168, 168, 168, 171, 171, 171, 171, 194, 194, 194, 194]}, "dispersion_cm-1": {"(ζ, 0, 0)": {"ζ = 0": [0, 0, 0, 38, 39, 46, 46, 65, 68, 73, 77, 81, 81, 83, 87, 92, 96, 121, 130, 131, 149, 158, 158, 158, 160, 160, 160, 163, 171, 172, 179, 180, 180, 181, 190, 191], "ζ = 1/4*": [10, 11, 21, 32, 32, 50, 52, 58, 64, 65, 77, 82, 82, 87, 94, 102, 105, 116, 131, 132, 157, 158, 158, 160, 160, 160, 162, 163, 167, 176, 180, 180, 180, 181, 193, 194], "ζ = 1/2": [22, 22, 22, 22, 40, 40, 58, 58, 60, 60, 80, 80, 85, 85, 106, 106, 111, 111, 132, 132, 158, 158, 160, 160, 161, 161, 165, 165, 172, 172, 180, 180, 180, 180, 196, 196]}, "(0, ζ, 0)": {"ζ = 0": [0, 0, 0, 38, 39, 46, 46, 65, 68, 73, 77, 81, 81, 83, 87, 92, 96, 121, 130, 131, 149, 158, 158, 158, 160, 160, 160, 163, 171, 172, 179, 180, 180, 181, 190, 191], "ζ = 1/4*": [45, 62, 64, 71, 71, 74, 82, 89, 100, 102, 108, 111, 111, 113, 124, 125, 141, 143, 144, 147, 149, 155, 155, 157, 160, 161, 163, 169, 173, 174, 181, 182, 189, 190, 192, 193], "ζ = 1/2": [81, 81, 82, 82, 93, 93, 94, 94, 124, 124, 128, 128, 137, 137, 139, 139, 149, 149, 150, 150, 157, 157, 158, 158, 163, 163, 164, 164, 194, 194, 195, 195, 201, 201, 201, 201]}, "(0, 0, ζ)": {"ζ = 0": [0, 0, 0, 38, 39, 46, 46, 65, 68, 73, 77, 81, 81, 83, 87, 92, 96, 121, 130, 131, 149, 158, 158, 158, 160, 160, 160, 163, 171, 172, 179, 180, 180, 181, 190, 191], "ζ = 1/4*": [45, 61, 62, 69, 70, 72, 79, 87, 88, 91, 101, 104, 110, 111, 115, 123, 135, 141, 145, 147, 149, 154, 156, 158, 162, 162, 164, 165, 173, 174, 181, 182, 189, 191, 210, 211], "ζ = 1/2": [79, 79, 87, 87, 93, 93, 94, 94, 113, 113, 118, 118, 129, 129, 136, 136, 144, 144, 147, 147, 157, 157, 157, 157, 158, 158, 170, 170, 193, 193, 195, 195, 200, 200, 229, 229]}}, "density_of_states": {"bin_width_cm-1": 20, "percent_of_modes": [0, 1, 2, 7, 15, 12, 12, 18, 16, 15, 2, 0]}, "mean_frequency_cm-1": 136, "mean_frequency_by_element_cm-1": {"Ho": 107, "As": 145, "Se": 156}, "debye_temperature_of_the_mean_frequency_K": 261, "widest_gap_cm-1": 0, "zero_point_energy_meV_per_atom": 25.3, "vibrational_free_energy_meV_per_atom": {"50 K": 25, "100 K": 20, "200 K": -2, "298 K": -35, "600 K": -182, "1000 K": -436}, "vibrational_entropy_J_per_K_mol_atoms": {"50 K": 3.9, "100 K": 13.4, "200 K": 27.9, "298 K": 37.3, "600 K": 54.4, "1000 K": 67.1}, "isochoric_heat_capacity_J_per_K_mol_atoms": {"50 K": 8.9, "100 K": 18.1, "200 K": 22.9, "298 K": 24.0, "600 K": 24.7, "1000 K": 24.9}, "isochoric_specific_heat_at_298_K_J_per_g_K": 0.226, "mean_on_site_force_constant_N_per_m": {"Ho": 123, "As": 100, "Se": 119}, "rms_displacement_along_one_axis_at_298_K_Å": {"Ho": 0.076, "As": 0.082, "Se": 0.075}, "rms_displacement_along_one_axis_at_0_K_Å": {"Ho": 0.033, "As": 0.041, "Se": 0.039}, "rms_displacement_by_axis_at_298_K_Å": {"Ho": {"a": 0.083, "b": 0.072, "c": 0.072}, "As": {"a": 0.084, "b": 0.083, "c": 0.08}, "Se": {"a": 0.081, "b": 0.072, "c": 0.072}}}, "ground_state": {"method": "r²SCAN", "program": "our DFT code", "energy_above_hull_meV_per_atom": 0, "magnetic_order_without_4f_moments": "none"}, "notes_on_the_results": {"notes": ["The zone's boundary is listed only where a wave doubles the cell. The softest mode there has 54% of its kinetic energy on Ho, 25% on Se and 22% on As.", "The spectrum has no gap wider than 6 cm⁻¹.", "It's calculated as a metal, without LO–TO splitting, so if the real crystal has a gap, the top of each band of modes may be too low.", "The remaining notes are on the crystal's structure and ground state.", "Only estimates put some other structures of this formula higher, so one may still be lower. They rest partly on a stored DFT result in VASP's r²SCAN, shifted by a fit to the scale of our DFT code's r²SCAN, and partly on a structure that a learned potential relaxed, and DFT didn't.", "The ground state's bands, in r²SCAN, touch or overlap only slightly, and that functional can close a real gap."]}, "run_times": {"this_property": ["Our DFT code, r²SCAN single point (12 atoms, 256 k-points): 39 s on 4 vCPUs (AMD EPYC).", "Our DFT code, r²SCAN single point, 57 runs: from 17 s (12 atoms, 576 k-points) to 3.9 min (24 atoms, 288 k-points) on 16 vCPUs, summing to 62 min.", "phonopy, phonon spectrum and thermal properties from given force constants (12 atoms): 2 s on 4 vCPUs (Intel Xeon).", "phonopy, phonon density of states from given force constants (12 atoms): 1 s on 4 vCPUs (Intel Xeon).", "phonopy, phonon dispersion from given force constants (12 atoms): 2 s on 4 vCPUs (Intel Xeon).", "Together these used 17 vCPU-hours."]}}